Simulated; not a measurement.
{"formula": "K2FeF5", "space_group": "Pnma", "property": "band gap", "method": {"name": "HSE06, without phonons or spin–orbit coupling", "program": "dft", "known_error": "In our tests on 44 magnetic insulators of 3d metals, HSE06 missed the measured gap, mostly an edge of absorption, by 0.7 eV on average, and was usually too wide."}, "notes": ["HSE06's band edges were sought on its k-mesh, at points where the ground state's bands lie at or near their edges, and where its own levels pointed to a narrower gap. So a place that symmetry doesn't fix is usually taken from those bands, and is only rough.", "Excitations within a partly filled d shell can absorb light far below this gap.", "Coordinates of k are in the reciprocal axes of the conventional cell.", "The remaining notes are on the crystal's structure and ground state.", "r²SCAN+U can choose the wrong magnetic order, or give one to a crystal that really has none."], "structure": {"cell": {"a": 7.326, "b": 5.662, "c": 11.519}, "sites": [["K", "4c", 0.0171, 0.25, 0.223], ["K", "4c", 0.3417, 0.25, 0.9152], ["Fe", "4c", 0.3279, 0.25, 0.5632], ["F", "4a", 0, 0, 0], ["F", "4c", 0.2197, 0.25, 0.4098], ["F", "4c", 0.4761, 0.25, 0.6981], ["F", "8d", 0.1743, 0.0031, 0.6151]], "relaxed_in": "r²SCAN+U (U = 2.5 eV on Fe)", "starting_structure": "a measured one from the Crystallography Open Database"}, "values": {"band_gap_eV": 5.22, "gap_type": "indirect", "valence_top_at": "zone-boundary point k = (0, 0.5, 0.5)", "conduction_bottom_at": "zone-boundary point k = (0.5, 0, 0)", "least_direct_gap_eV": 5.27, "least_direct_gap_at": "near k = (0.5, 0.22, 0.01)", "sizes_of_the_largest_moments_within_atomic_spheres_μB": {"Fe": 4.06, "F": 0.12}}, "measured": ["Measured on K2FeF5 (Pna21): ordered moment 3 μB (for Fe, neutron diffraction).", "Measured on K2FeF5 (Pna21): ordered moment 3 μB (for Fe, extrapolated to 0 K)."], "ground_state": {"method": "r²SCAN+U", "program": "dft", "energy_above_hull_meV_per_atom": 0, "band_gap_eV": 3.88, "magnetic_order": "antiferromagnetic"}, "run_times": {"this_property": ["HSE06 single point with band energies (32 atoms, 18 k-points, bands at 9 k-points, spin-polarised): 2.2 min on 16 vCPUs (AMD EPYC)."]}}